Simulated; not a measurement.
{"step": "(CH3)3CNH2* → CH3C(CH2)(CH3)NH2* + H*", "covered_by": "PF3*, 3 in the cell, or 2.9 a nm²", "face": "Ir(111)", "about": "Part of a network of reactions for the thermal atomic layer deposition of Ir on itself. The slab was cut from the crystal at rev-vdW-DF2's lattice (a = 3.859 Å), and is 11.1 Å thick, with its lowest 67% of atoms held. In rev-vdW-DF2's tests of this slab with Cl, CO and an adatom, a finer k-mesh than the energies' moved an energy of adsorption by up to 0.02 eV (1.0%), a wider cell (where the site was the same) by 0.05 eV (2.3%), and more held layers by 0.06 eV (2.9%), where the percentages are of those energies' mean size.", "method": "Plane-wave PAW DFT in our DFT code. rev-vdW-DF2 made the structures and vibrations, from starts that learned potentials proposed, and r²SCAN+rVV10, optB88-vdW and RPBE are single points on those structures. optB88-vdW is close kin to rev-vdW-DF2, so their agreement shows little. RPBE has no dispersion, so it binds large fragments too weakly, to the slab and to each other. A star marks what is adsorbed. Energies are electronic, with no zero-point energy unless they say so. PET-MAD ran with D3 dispersion. The slab is Ir96, with its lowest 64 atoms held, in a cell of 1.03 nm² by 30 Å, with a dipole correction. Its k-mesh is 2×2 shifted for structures and 3×3 shifted for energies, which are extrapolated from a Gaussian smearing of 0.2 eV. Each energy had a search for lower electronic states. rev-vdW-DF2's also tested for a magnet, and the other methods have spin only where it found one. In a bond or a structure the slab's atoms are marked (s) and the layer's (l), and z is from the slab's highest atom under the layer alone. Atoms count as bonded within 1.22 times the sum of their covalent radii plus 0.1 Å, and hollows of different stacking aren't told apart. Wavenumbers are with the slab held still, so by the reduced mass the stretch of a bond to one of its atoms is too low, by up to about half where that atom is much the lighter. The layer is held still too, so the stretch of a heavy atom's bond to one of its light atoms can be several times too low. The layer's copies are spectators, and whatever the equation names is added to them. Every structure has that same count, which stay whole on the slab but are arranged anew, and its energy is taken against the layer alone, as its own search arranged it, which needn't be the lowest way. What is added can squeeze the spectators into the rest of a small cell, which can cost more than on a wide face at this coverage. Only a metal atom that is added, bare or in a complex, may bond to spectators, and not if one of its ligands is their like. Any other bond to one counts as another species, and so as another step. Whether such a layer would form, or last at a process's temperature, isn't tested here. Each reactant and product is at its lowest found, in a cell of its own with the whole layer.", "the_layer_alone_in_rev-vdW-DF2": {"copies_by_their_bonds": {"P to 1 Ir": 3}}, "search": "The learned potential PET-MAD began 18 scans and 40 guesses with the bonds half made, tried tops in 64 further arrangements of the spectators, and refined the lowest. DFT tried 3 of its lowest paths, and a lower one may exist. Moves between sites, of the spectators too, are taken to be faster than the step.", "known_errors": ["Against 15 barriers of small molecules on Ru, Rh, Ir and NiAl, derived from measurements (three are those of functionals that match molecular beams, one of them RPBE), the mean absolute error was 0.41 eV (46% of the mean size) in rev-vdW-DF2, 0.50 (55%) in r²SCAN+rVV10, 0.35 (39%) in optB88-vdW and 0.16 (18%) in RPBE. On average rev-vdW-DF2 put the 7 from the gas 0.56 eV (77%) too low, the 5 splittings on the surface 0.29 eV (31%) too low and the 3 recombinations 0.28 eV (22%) too high. In rev-vdW-DF2, 29 differences between them of over 0.2 eV (0.87 on average) were 58% off, and 86% had the right sign. So rev-vdW-DF2 missed our pass mark (0.2 eV and 25%, with differences under 50% off and 85% right in sign). RPBE met it. Trends between faces are barely tested. No measured case had a halogen, a precursor or a large ligand, or was on Mo or a silicide.", "That check is of clean faces. Among spectators only two values were checked, water's binding among O on Ru and CO's barrier to burning among O on Rh (with 0.44 of a layer, against the measured 0.5), and the mean absolute error was 0.18 eV (20% of the mean size) in rev-vdW-DF2, 0.33 (37%) in r²SCAN+rVV10, 0.18 (21%) in optB88-vdW and 0.27 (30%) in RPBE. These are too few for a pass.", "A lower arrangement may exist. A fragment that is no step's reactant has seldom had such a start.", "Of 161 random states and tops on covered faces, a search twice as long from another seed found one lower by over 0.1 eV for 29 (18%), by 1.12 eV at most, and only a higher one for 25. It found one for 1 of the 2 that had none.", "In 14 random cases with no spin in the narrower cells, VASP's r²SCAN+rVV10 gave the saddles' heights over their two ends within 0.008 eV of this program's on average (1.0% of their mean size), and 0.04 eV at worst."], "outcome": "The top is a saddle that was converged on DFT's forces, with a negative curvature along its mode. DFT relaxations from its two sides gave the structures before and after it. Those could stop at 0.05 eV/Å, so either may be a shelf and no true minimum.", "top_above_the_reactants_eV": {"covered": {"rev-vdW-DF2": 0.84, "r²SCAN+rVV10": 0.79, "optB88-vdW": 0.97, "RPBE": 1.17, "range": "0.38 eV, 40% of their mean size (0.18 eV without RPBE)"}, "clean": {"rev-vdW-DF2": 0.63, "r²SCAN+rVV10": 0.56, "optB88-vdW": 0.75, "RPBE": 0.9}}, "top_above_the_free_molecule_eV": {"covered": {"rev-vdW-DF2": -0.85, "r²SCAN+rVV10": -1.12, "optB88-vdW": -0.88, "RPBE": 0.84, "range": "1.96 eV, 212% of their mean size (0.27 eV without RPBE)", "signs": "differ, but only by RPBE's"}, "clean": {"rev-vdW-DF2": -0.94, "r²SCAN+rVV10": -1.27, "optB88-vdW": -0.87, "RPBE": 0.47}}, "rise_of_the_top_from_the_clean_face_eV": {"rev-vdW-DF2": 0.09, "r²SCAN+rVV10": 0.16, "optB88-vdW": -0.01, "RPBE": 0.37, "range": "0.38 eV, 241% of their mean size (0.17 eV without RPBE)", "signs": "too near zero to tell"}, "rates": {"about": "By transition-state theory, at kT/h over the highest in free energy of the top and the two sides, with no tunnelling, diffusion or count of equivalent paths. Where two fragments meet, a constant is per site, and is to be multiplied by both coverages. The adsorbate's atoms vibrate harmonically on a rigid slab, with imaginary modes and those under 50 cm⁻¹ raised to that, which understates the entropy of what is loosely bound. They leave out the layer's own vibrations and the entropy of its arrangements. The products apart have no energy here, so no rise to them is counted.", "°C": [200, 300, 400], "forward": {"rev-vdW-DF2_zero_point_change_to_the_top_eV": -0.13, "rev-vdW-DF2_prefactor_over_the_top_at_300_°C_per_s": "1.1e+12", "log10_rate_constant_per_s": {"rev-vdW-DF2": [4.4, 5.8, 6.7], "r²SCAN+rVV10": [4.9, 6.2, 7.1], "optB88-vdW": [3.0, 4.6, 5.7], "RPBE": [0.9, 2.9, 4.3], "range": [4.0, 3.3, 2.8], "range_without_RPBE": [1.9, 1.6, 1.4]}}, "from_the_gas": {"about": "Of an ideal gas that is trapped at every collision, and then either leaves or takes this step, on 15 sites a nm². It assumes a free way to where the path begins, which may be a ready hole in the layer, so the real chance may be orders of magnitude lower.", "collisions_per_site_and_s_at_10_Pa": [9400.0, 8600.0, 7900.0], "log10_chance_per_collision_if_the_way_in_is_free": {"rev-vdW-DF2": [0.0, 0.0, 0.0], "r²SCAN+rVV10": [0.0, 0.0, 0.0], "optB88-vdW": [0.0, 0.0, 0.0], "RPBE": [-14.2, -12.6, -11.5], "range": [14.2, 12.6, 11.5], "range_without_RPBE": [0.0, 0.0, 0.0]}}}, "in_rev-vdW-DF2": {"apart": {"(CH3)3CNH2*": "N to 1 Ir", "H*": "H to 1 Ir"}, "along_the_path": {"before": {"eV_against_the_top_on_the_structures_mesh": -0.81, "parting_C1–H3_Å": 1.11, "bonded": "N to 1 Ir"}, "top": {"eV_against_the_top_on_the_structures_mesh": 0.0, "parting_C1–H3_Å": 1.51, "bonded": "C to 1 Ir; H to 1 Ir; N to 1 Ir"}, "after": {"eV_against_the_top_on_the_structures_mesh": -0.5, "parting_C1–H3_Å": 2.41, "bonded": "C to 1 Ir; H to 2 Ir; N to 1 Ir"}}, "at_the_top": {"bonds_to_the_slab_Å": {"C1–Ir(s)": [2.29], "H3–Ir(s)": [1.63], "N14–Ir(s)": [2.15]}, "own_bonds_Å": {"C1–C5": 1.53, "C5–C6": 1.52, "C5–C10": 1.54, "C5–N14": 1.5}, "bader_charge_e": 0.28, "bader_charges_e": {"C1": -0.12, "C5": 0.32, "C6": 0.0, "C10": 0.01, "N14": -0.93}, "work_function_eV": {"the_layer_alone": 5.55, "with_it": 4.52}, "wavenumbers_cm-1": "819i 79 100 123 151 223 239 247 290 353 384 419 424 538 592 657 751 775 898 904 937 984 1044 1080 1106 1137 1206 1228 1307 1351 1369 1386 1409 1425 1443 1449 1559 2027 2839 2934 2960 2972 3002 3015 3020 3030 3283 3350", "to_the_nearest_spectators_Å": ["H8–F(l) 2.61", "H4–F(l) 2.78", "H2–P(l) 2.80"], "structure_Å": "C1 0.00 0.00 2.22; H2 0.82 -0.28 2.89; H3 0.50 -1.15 1.36; H4 0.03 1.10 2.14; C5 -1.31 -0.47 2.86; C6 -1.33 -1.97 3.12; H7 -2.26 -2.27 3.63; H8 -0.48 -2.26 3.74; H9 -1.29 -2.54 2.17; C10 -1.48 0.30 4.18; H11 -0.65 0.07 4.87; H12 -2.42 0.01 4.68; H13 -1.48 1.39 4.01; N14 -2.47 -0.11 1.98; H15 -3.31 -0.64 2.29; H16 -2.70 0.88 2.11; Ir(s) 0.35 -0.30 -0.03; Ir(s) -2.38 -0.31 -0.15; F(l) 1.20 -4.11 2.98; F(l) 1.28 3.44 2.96; P(l) 3.52 -0.29 2.12"}}, "doubts": ["The barrier to getting through the layer from the gas has no estimate here, and may be what limits this step."], "run_times": ["a search for a fragment's layers with the learned potential PET-MAD (128 atoms): 2,328 s on 16 vCPUs (AMD EPYC).", "anneals by molecular dynamics, and relaxations with a learned potential, and not DFT (108 atoms): 124 s on one shared H100.", "relaxations with a learned potential, and not DFT (108 atoms): 2 s on one shared H100.", "rev-vdW-DF2 relaxation of a slab in our DFT code, 5 runs (108 atoms): 72 to 236 s each on 16 vCPUs (AMD EPYC).", "rev-vdW-DF2 single point on a slab in our DFT code, with a search for lower electronic states, 4 runs (108 to 124 atoms): 66 to 1,419 s each on 16 vCPUs (AMD EPYC, Intel Xeon).", "a search for a fragment's poses with the learned potential PET-MAD (112 atoms): 817 s on 16 vCPUs (AMD EPYC).", "a search for a step's saddles with the learned potential PET-MAD, 2 runs (112 to 124 atoms): 1,096 to 1,161 s each on 16 vCPUs (AMD EPYC, Intel Xeon).", "a search for a fragment's poses among spectators with the learned potential PET-MAD (124 atoms): 580 s on 16 vCPUs (AMD EPYC).", "rev-vdW-DF2 search for a saddle and its ends in our DFT code, with the learned potential PET-MAD choosing the steps (124 atoms): 1,808 s on 16 vCPUs (Intel Xeon).", "r²SCAN+rVV10 single point on a slab in our DFT code, with a search for lower electronic states, 2 runs (108 to 124 atoms): 377 to 825 s each on 16 vCPUs (Intel Xeon).", "optB88-vdW single point on a slab in our DFT code, with a search for lower electronic states, 2 runs (108 to 124 atoms): 148 to 170 s each on 16 vCPUs (Intel Xeon).", "RPBE single point on a slab in our DFT code, with a search for lower electronic states, 2 runs (108 to 124 atoms): 60 to 73 s each on 16 vCPUs (AMD EPYC).", "rev-vdW-DF2 force constants of an adsorbate by finite differences in our DFT code, 3 runs (124 atoms): 914 to 1,684 s each on 16 vCPUs (AMD EPYC, Intel Xeon)."]}